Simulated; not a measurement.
{"formula": "ScMgZnAl", "space_group": "F-43m", "property": "optical response and colour of a metal", "method": {"name": "r²SCAN", "program": "dft", "known_error": "In our tests on 21 metals, its reflectance near 633 nm missed the measured one by 4 percentage points in the median, but by 19 to 28 in copper, TiN and AuAl₂, and in an earlier test by 38 in VN."}, "notes": ["The spectrum is that of independent particles, without local fields or spin–orbit coupling. The free electrons' damping isn't calculated, but taken as 0.1 eV. The transitions between bands are smeared by 0.1 eV, and their lifetimes, which would smooth peaks and dips, are left out.", "A reflectance is a flat surface's at normal incidence, and the colour is that of its mirror reflection in daylight. They and ε are means over polarisations. The film is free-standing and has that mean ε, and the sunlight is AM1.5G. The sphere is far smaller than the wavelength, and a value for a range is a mean over photon energy. The dip is the lowest clear local minimum from 390 to 750 nm, and its place is only rough.", "The lowest plasmon is taken as the first energy at which ε₁ rises through zero with an ε₂ under 2, or under 5 if that zero is sharp. The strongest peak of energy loss can lie far higher. Over 8 eV ε₁ often grazes zero, so the plasmon can be many eV wide, and another zero could have counted. Its energy hasn't been tested against measurement."], "values": {"unscreened_plasma_energy_of_free_electrons_eV": 4.05, "lowest_plasmon_eV": 13.46, "interband_onset_eV": null, "reflectance_percent": {"450 nm": 55, "550 nm": 50, "633 nm": 46, "650 nm": 48}, "permittivity_at_633_nm": {"ε1": 2.8, "ε2": 15}, "dip_in_reflectance": {"wavelength_nm": 620, "reflectance_percent": 46}, "interband_ε2": {"0.5 eV": 119, "0.75 eV": 76, "1 eV": 33, "1.25 eV": 16, "1.5 eV": 15, "2 eV": 15, "3 eV": 22, "5 eV": 6.5}, "colour_CIELAB": {"L*": 76, "a*": -1, "b*": -6, "C*": 6}, "sunlight_absorbed_by_an_opaque_piece_percent": 40, "daylight_through_a_10_nm_film_percent": 23, "absorption_of_a_small_sphere_in_water_um2_per_um3": {"400 to 700 nm": 12, "700 to 1350 nm": 6.8}, "mean_interband_ε2_from_800_to_2500_nm": 46}, "structure": {"cell": {"a": 6.636}, "sites": [["Sc", "4a", 0, 0, 0], ["Mg", "4b", 0.5, 0.5, 0.5], ["Zn", "4c", 0.25, 0.25, 0.25], ["Al", "4d", 0.75, 0.75, 0.75]], "relaxed_in": "r²SCAN", "starting_structure": "a calculated one from the Open Quantum Materials Database"}, "ground_state": {"method": "r²SCAN", "program": "dft", "energy_above_hull_meV_per_atom": 100, "magnetic_order": "none"}, "notes_on_the_results": {"notes": ["The mean ε₁ first rises through zero at 1.77 eV, but with an ε₂ of 17 that is too damped to count as a plasmon. The lowest zero that is sharp, or has little loss, is the plasmon at 13.46 eV.", "Up to 8 eV, the mean ε₂ of the transitions between bands has local peaks of 123 at 0.5 eV and 22 at 2.8 eV. It is already over 1 at 0.3 eV, the lowest energy that is looked at, so no onset is given. A clear window, in which it stays under 1 just above the plasmon, is looked for only where the plasmon lies under 5 eV.", "The absorption of a small sphere of it in water has no strong, clear peak between 0.5 and 5 eV, but rises to 70 μm² per μm³ by 5 eV. The sphere's plasmon needs ε₁ near −3.5 and a small ε₂."]}, "run_times": {"this_property": ["r²SCAN single point with independent-particle optics (4 atoms, 9×9×9 k-mesh, 47 bands, k·p interpolation between the k-points): 33 s on 4 vCPUs (Intel Xeon)."]}}